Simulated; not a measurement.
{"formula": "HgCl2", "space_group": "Pnma", "property": "an insulator's band gap by Slater's half-occupation idea, a semilocal stand-in for GW", "method": {"name": "the DFT-1/2 method, starting from the crystal as relaxed in r²SCAN+rVV10", "program": "VASP 6.6.1; Quantum ESPRESSO 7.5 for the free atoms' tabulated potentials", "run_in": "PBEsol-1/2", "in_general": "Ferreira, Marques and Teles's method (2008) adds to PBEsol the change in an atom's potential on losing half an electron, cut off to give the widest gap. It is self-consistent, without spin–orbit coupling. Against Tran and Blaha's measured gaps (2017), ours average 0.3 eV too wide for 32 semiconductors (at worst 1.0), and too narrow for five wide-gap oxides (0.5), seven wide-gap halides (1.0), and copper(I) oxide and halides (0.9). Quantum ESPRESSO's atomic code gives that change in the potential, and VASP the levels. Our own scripts trim the change, add it to the PAW data, choose the shells and radii, and find the band edges.", "caveats": ["Its base functional and its rule for d shells were kept here partly because the alternatives overshot measured gaps further, and this crystal may have been among those compared."]}, "structure": {"cell": {"a": 12.642, "b": 5.863, "c": 4.269}, "sites": [["Hg", "4c", 0.1249, 0.25, 0.0462], ["Cl", "4c", 0.2676, 0.25, 0.3831], ["Cl", "4c", 0.4833, 0.25, 0.7941]], "relaxed_in": "r²SCAN+rVV10", "starting_structure": "a measured one from the Crystallography Open Database"}, "values": {"band_gap_in_PBEsol-1/2_in_eV": 4.1, "excess_of_the_least_direct_gap_over_the_band_gap_in_PBEsol-1/2_in_eV": 0.03}, "notes_on_the_results": {"notes": ["Band gap in PBEsol-1/2, by VASP, on the structure that r²SCAN+rVV10 gave: 4.10 eV, indirect, from a point near k = (0, 0.37, 0.27) to Γ. The least direct gap is 4.13 eV, at Γ. Here k is in the reciprocal axes of the conventional cell.", "In plain PBEsol, the valence top's projection on the atoms' orbitals is 93% Cl p. Hg 5d held at least a quarter of the top at a later stage, once another shell had been corrected. Half an electron was taken from each of Cl 3p and Hg 5d.", "The radii were scanned on a coarser k-mesh, where plain PBEsol gives a gap of 2.65 eV. Each shell was scanned with the other kept shells corrected. With Cl 3p's potential cut off at 1.53, 1.79 and 2.10 Å, the gap is 3.96, 4.13 and 3.93 eV, against 2.66 without it, so 1.78 Å was taken, at the peak of a curve through those. With Hg 5d's potential cut off at 0.72, 0.84 and 0.99 Å, the gap is 4.08, 4.13 and 4.08 eV, against 3.89 without it, so 0.84 Å was taken.", "With the correction, the projection is 80% Cl p and 17% Hg d at the valence top, and 39% Hg s, 30% Cl p, 18% Cl s and 11% Hg d at the conduction bottom.", "Band gap in r²SCAN+rVV10 itself, by our DFT code in the ground state: 3.16 eV, direct, at Γ."]}, "run_times": {"this_calculation": ["VASP, PBEsol-1/2 ground state and band-edge search, with the coarser runs that choose the correction (12 atoms, 32 k-points): 7.8 min on 16 vCPUs (AMD EPYC)."]}}